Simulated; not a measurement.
{"material": "amorphous Ga₆₃Zn₃₇ oxide", "nominal_atomic_percent": {"Ga": 27.21, "O": 56.8, "Zn": 15.98}, "how_its_cells_were_made": "The learned potential PET-MAD-S 1.6 cooled 6 melts of about 100 atoms (starting temperature 3000 to 3400 K) at 65 to 76 K/ps, with its pressure corrected to DFT's, to 45% of their starting temperature, and then to 300 K in a few ps. VASP, in r²SCAN+rVV10 without spin, then relaxed each glass's atoms and volume at 0 K. Springs kept the hot anions from pairing. So fast a quench leaves more disorder than a real glass has, and the composition may really crystallise or unmix.", "cell": "Number 6 of 6. One cell's values scatter about the glass's.", "atoms_in_the_cell": {"Ga": 28, "O": 58, "Zn": 16}, "structure": {"method": "A learned potential's quench, last relaxed in r²SCAN+rVV10 by our DFT code.", "cubic_cell_side_angstrom": 10.567, "positions_angstrom": {"Ga": [[3.61, 9.46, 1.68], [7.06, 8.49, 8.32], [8.99, 6.38, 2.99], [5.89, 1.05, 2.37], [5.21, 3.07, 6.32], [3.3, 5.24, 4.56], [0.64, 9.62, 1.38], [2.34, 6.2, 8.42], [1.4, 4.43, 2.69], [10.35, 10.02, 4.48], [0.49, 5.47, 5.41], [8.38, 3.14, 5.37], [8.17, 1.0, 10.15], [9.05, 0.5, 7.04], [6.06, 0.6, 8.07], [10.44, 8.46, 8.76], [8.49, 7.51, 6.01], [0.71, 0.68, 8.89], [5.23, 5.11, 8.8], [7.66, 9.16, 3.47], [5.88, 9.11, 0.18], [1.73, 7.47, 3.46], [5.14, 7.48, 3.38], [6.43, 6.31, 1.08], [4.81, 7.49, 6.52], [4.53, 3.6, 1.07], [3.36, 2.18, 3.95], [0.2, 3.84, 7.78]], "O": [[5.02, 1.21, 6.65], [7.99, 6.37, 4.54], [8.76, 8.12, 2.38], [6.07, 8.79, 4.33], [2.22, 5.71, 10.15], [2.61, 0.31, 8.51], [4.42, 3.71, 7.86], [0.04, 9.91, 7.48], [9.94, 1.01, 5.38], [4.75, 6.39, 5.02], [2.97, 3.05, 2.31], [6.62, 7.47, 6.82], [9.94, 3.98, 6.06], [10.24, 6.92, 6.2], [1.21, 2.31, 7.57], [4.71, 0.95, 3.76], [9.43, 1.24, 8.81], [3.51, 8.3, 3.09], [8.08, 5.52, 1.53], [2.21, 0.0, 1.63], [9.88, 7.13, 10.08], [3.92, 9.1, 6.39], [0.15, 6.02, 3.53], [1.1, 2.01, 10.18], [1.14, 7.87, 1.71], [2.13, 6.55, 5.17], [6.7, 1.79, 9.31], [6.06, 8.04, 1.75], [7.01, 4.93, 8.65], [5.97, 2.85, 1.91], [7.45, 0.34, 2.93], [1.21, 8.93, 4.57], [3.85, 2.56, 10.34], [8.67, 3.11, 3.58], [4.12, 3.61, 4.89], [4.19, 6.53, 8.06], [2.31, 1.19, 5.06], [6.69, 3.92, 5.65], [8.72, 2.2, 0.88], [7.98, 2.07, 6.79], [7.67, 9.87, 10.56], [1.54, 3.98, 4.48], [7.47, 10.13, 7.45], [6.88, 7.44, 10.01], [5.58, 5.74, 2.72], [5.04, 10.52, 1.15], [8.79, 7.82, 7.99], [5.03, 5.24, 0.18], [0.2, 9.75, 10.16], [1.46, 5.09, 7.3], [10.24, 10.51, 2.68], [5.43, 9.54, 8.89], [3.84, 8.34, 0.17], [8.77, 9.11, 5.0], [0.27, 4.48, 1.32], [2.76, 5.76, 2.7], [1.7, 7.95, 8.24], [9.52, 4.18, 9.05]], "Zn": [[7.8, 3.2, 8.38], [3.35, 9.13, 8.97], [2.92, 2.53, 8.67], [10.25, 3.18, 0.07], [3.39, 6.54, 0.86], [0.82, 2.33, 5.55], [0.6, 6.25, 0.58], [7.76, 3.65, 1.92], [5.03, 10.2, 5.14], [9.08, 1.43, 2.72], [2.91, 0.3, 6.62], [1.25, 8.16, 6.32], [8.63, 8.27, 0.48], [8.55, 6.02, 9.06], [2.49, 1.69, 0.83], [6.39, 5.29, 4.43]]}}, "density": {"method": "The volume that VASP's r²SCAN+rVV10 gave after the learned potential's quench.", "known_error": "It was 4% from the measured density (root mean square) in 45 oxide glasses and dense films.", "g_per_cm3": 5.52}, "thermal_conductivity": {"method": "Calculated by the harmonic theory of Allen and Feldman, in r²SCAN+rVV10 without spin, by our plane-wave PAW DFT code. That relaxed the cell's atoms again at its volume, to 0.003 eV/Å, and found its force constants by perturbation theory, at 500 eV and Γ. They were interpolated to 4×4×4 wavevectors, with the long-ranged forces of the Born charges. A mode's diffusivity sums its couplings to the others by the heat flux, and we gave that sum's delta function a Gaussian's standard deviation of 1 meV, which is four spacings of the lower half of the modes. The modes have Bose–Einstein statistics, and the structure is frozen at every temperature. Anharmonicity, the long free paths of sound waves, any electrons' heat and a film's interfaces are left out.", "known_error": "It usually reads low, and it failed its check on films. For about 55 bulk oxide glasses at room temperature, it gave a median 0.8 of the measured value, and 0.65 to 1.1 for eight in ten. About a quarter of those were measured as diffusivities, which we multiplied by our own heat capacities. For 19 oxide and nitride films the median was 0.8 too, but that range was 0.5 to 1.6, and it predicted the changes between one laboratory's films no better than assuming none. In–Zn and In–Ga–Zn oxides read 0.45 to 0.75, and no oxide of Hf or Zr could be checked. Other temperatures are nearly unchecked, and the cold values can be much lower still, as Si₃N₄'s was at 100 K.", "at_300_k_w_per_m_k": 0.891, "along_x_y_and_z_at_300_k_w_per_m_k": [0.884, 0.891, 0.897], "by_temperature_w_per_m_k": {"100 K": 0.511, "150 K": 0.669, "200 K": 0.772, "250 K": 0.842, "300 K": 0.891, "400 K": 0.95, "500 K": 0.983, "600 K": 1.0}}, "dielectric_response": {"method": "Perturbation theory in r²SCAN+rVV10 by our DFT code, on a shifted 2×2×2 mesh, with the ions' part from the harmonic modes at Γ. One soft mode can dominate that part in a cell.", "known_error": "These weren't themselves checked against measurements. In 356 oxide cells both constants were a median 2% above those of a method in VASP, whose static constant erred by about 25% against measured oxides. That one was 1.6 to 1.8 times too high for five of nine films with much La or Zr, and only 0.4 to 0.6 of the four highest measured constants, those of Nb₂O₅, SrTa₂O₆, LaLuO₃ and a bismuth borate.", "electronic_dielectric_constant": 3.84, "static_dielectric_constant": 13.4, "mean_born_charges_e": {"Ga": 2.95, "O": -2.02, "Zn": 2.16}}, "run_times": ["r²SCAN+rVV10 relaxation, perturbation theory with a field and Allen–Feldman sums in our DFT code (102 atoms): 579 s on 16 vCPUs (AMD EPYC)."]}